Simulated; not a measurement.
{"formula": "ZrB12", "space_group": "Fm-3m", "property": "relaxed structure and ground state", "method": {"name": "RPBE", "program": "dft", "in_general": "The crystal is relaxed with density functional theory in a plane-wave PAW code, using RPBE, a GGA functional, with spin. DFT starts from a learned potential's guess (PET-MAD or PET-OMat) where that lies near the starting structure, and from the starting structure too where the guess goes far. A few collinear magnetic orders are tried wherever a moment survives, and the relaxation keeps the starting symmetry unless such an order lowers it. All this is at 0 K, for perfectly ordered crystals, without zero-point energy, spin–orbit coupling, a Hubbard U or long-range dispersion forces."}, "structure": {"cell": {"a": 7.443}, "sites": [["Zr", "4a", 0, 0, 0], ["B", "48i", 0.5, 0.1696, 0.1696]], "relaxed_in": "RPBE", "starting_structure": "a measured one from the Crystallography Open Database", "before_relaxation": {"space_group": "Fm-3m", "cell": {"a": 7.408}, "sites": [["Zr", "4a", 0, 0, 0], ["B", "48i", 0.5, 0.1698, 0.1698]]}}, "values": {"volume_Å3_per_atom": 7.93, "density_g_per_cm3": 3.56, "formation_energy_eV_per_atom": -0.215, "band_gap_eV": 0.0, "magnetic_order": "none"}, "measured": ["Measured at 293 K: a = 7.408 Å (Zeitschrift für Kristallographie - New Crystal Structures 217, 301, 2002; COD 8100741). The relaxed volume is 1.4% larger. In the measured cell, the relaxed fractional coordinates put every atom within 0.01 Å of its measured place."], "notes_on_the_results": {"notes": ["Relaxed ZrB₁₂: space group Fm-3m, 13 atoms in the primitive cell, 7.93 Å³ per atom, 3.56 g/cm³", "Neighbours: Zr has 24 B at 2.76 Å. B has 5 B (1 at 1.69 and 4 at 1.79 Å) and 2 Zr at 2.76 Å.", "Formation energy: −0.215 eV per atom, from hcp Zr (space group P6_3/mmc) and α-rhombohedral B (space group R-3m).", "Magnetism: no moments survive from a start with parallel spins.", "Band gap (RPBE): none, so it is a metal. The density of states at the Fermi level, averaged over about 0.1 eV, is 0.10 per eV per atom."]}, "run_times": {"this_calculation": ["RPBE single point, 4 runs (13 atoms): from 3 s (7×7×7 k-mesh, light settings) to 5 s (1,024 k-points) on 4 vCPUs (AMD EPYC), summing to 16 s.", "RPBE relaxation (13 atoms, 7×7×7 k-mesh, 6 steps): 6 s on 4 vCPUs (AMD EPYC).", "RPBE single point with band energies (13 atoms, 432 k-points, bands at 83 k-points): 6 s on 4 vCPUs (AMD EPYC).", "Together these used 1.9 vCPU-minutes."]}}